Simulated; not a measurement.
{"formula": "MgHf(SO4)3", "space_group": "R3c", "property": "spin–orbit splittings at the band edges", "method": {"name": "r²SCAN with spin–orbit coupling", "program": "dft", "known_error": "In our tests on 11 semiconductors with no atom heavier than tellurium, r²SCAN's split-off energies were typically 5% under the measured ones (in Carrier and Wei, arXiv:cond-mat/0403409), while its gaps are usually too narrow, and its spin splittings have had only one test against measurement (Sakano et al., arXiv:1205.3005)."}, "notes": ["The bands, and so the gap, were made self-consistent with spin–orbit coupling, with no atom moved.", "The remaining notes are on the crystal's structure and ground state.", "The gap in r²SCAN is typically 20 to 30% too narrow, by our tests."], "values": {"r²SCAN_gap_without_the_coupling_eV": 5.48, "r²SCAN_gap_with_the_coupling_eV": 5.4, "valence_top_at": "Γ", "conduction_bottom_at": "Γ", "valence_spin_splitting_meV": 0, "valence_spin_splitting_coefficient_α_eV_Å": "under 0.05", "conduction_spin_splitting_meV": 0, "conduction_spin_splitting_coefficient_α_eV_Å": "under 0.05"}, "structure": {"cell": {"a": 8.717, "c": 22.46}, "sites": [["Mg", "6a", 0, 0, -0.0011], ["Hf", "6a", 0, 0, 0.2108], ["S", "18b", 0.0083, 0.2911, 0.1027], ["O", "18b", 0.0287, 0.206, 0.7625], ["O", "18b", 0.031, 0.2067, 0.0508], ["O", "18b", 0.1567, 0.4627, 0.8233], ["O", "18b", 0.1581, 0.4649, 0.1128]], "relaxed_in": "r²SCAN", "starting_structure": "a calculated one from the Materials Project"}, "ground_state": {"method": "r²SCAN", "program": "dft", "energy_above_hull_meV_per_atom": 0, "magnetic_order": "none"}, "notes_on_the_results": {"notes": ["Without the coupling, neither edge is a threefold level that lies clear of the other bands, so no split-off energy is given.", "Spins at the valence edge: the band's two branches lie within 1 meV of each other. Near Γ they have no splitting that is linear in k, or one with a coefficient under 0.05 eV Å. The fit gives about 0.019, which is too small to be resolved here.", "Spins at the conduction edge: the band's two branches lie within 1 meV of each other. Near Γ they have no splitting that is linear in k, or one with a coefficient under 0.05 eV Å. The fit gives about 0.036, which is too small to be resolved here."]}, "run_times": {"this_property": ["r²SCAN+SOC single point with band energies (34 atoms, 25 k-points, with a search for the band edges over many further k-points): 99 s on 16 vCPUs (AMD EPYC)."]}}